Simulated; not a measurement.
{"formula": "Sr2BiCmO6", "space_group": "P2_1/c", "property": "refractive index and optical absorption", "method": {"name": "r²SCAN by independent particles, moved to HSE06's gap, without excitons, local fields, phonons or spin–orbit coupling", "program": "dft", "known_error": "We have no test on magnets, and in our tests on 54 other crystals with direct gaps over 1.2 eV, it missed the refractive index measured below the gap by 3% on average."}, "notes": ["In a magnet one shift for all transitions is crude, and those within an ion's own shell, which colour many such crystals, are missing. With Bi and Cm, spin–orbit coupling could lower the edge by anything from almost nothing to about 1.2 eV, and no value from this spectrum is corrected for that. If p, d or f levels of Bi and Cm form a band edge, spin–orbit coupling mixes them, which can brighten a weak or forbidden transition, though not one that parity forbids, and can shrink the spread between polarisations. r²SCAN misplaces the f levels of Cm, so the transitions from or to them are unreliable.", "Spin–orbit coupling, which is left out, may change the gap and this spectrum.", "The onsets share the error of HSE06's gap. We have no test on such magnets, and in our tests on four magnetic dioxides of actinides HSE06 missed the measured gap by 0.3 eV on average.", "The remaining notes are on the crystal's structure and ground state.", "Nearly all the compounds of Cm from which the hull is built are copies of like elements' compounds, so a missing competing phase is likelier than usual.", "The ground state's band edges weren't searched for again with spin–orbit coupling, so its gap with that may be too wide. The ground state's two gaps alone don't show whether spin–orbit coupling has inverted the bands.", "The gap in r²SCAN is typically 20 to 30% too narrow, by our tests.", "With spin–orbit coupling a gap in r²SCAN is usually too narrow, unless the bands are inverted, so it needn't be nearer the real one than the gap without.", "r²SCAN can choose the wrong magnetic order, or give one to a crystal that really has none."], "values": {"refractive_index_at_long_wavelengths": 2.14, "electronic_permittivity": 4.56, "refractive_index_at_589_nm": 2.29, "refractive_index_at_589_nm_by_polarisation": {"nearly perpendicular to the ab plane": 2.27, "at 22° from a": 2.29, "at 21° from b": 2.3}, "birefringence_at_long_wavelengths": 0.027, "birefringence_at_589_nm": 0.037, "abbe_number": null, "onset_of_direct_absorption_at_1_per_μm_eV": 2.8, "onset_above_band_gap_eV": 0.37, "onset_of_direct_absorption_at_10_per_μm_eV": 2.97, "direct_absorption_at_589_nm_per_μm": 0, "efficiency_of_an_ideal_solar_cell_0.5_μm_thick_by_direct_absorption_percent": 6.1}, "structure": {"cell": {"a": 5.948, "b": 6.106, "c": 10.353, "beta": 124.84}, "sites": [["Sr", "4e", 0.2374, 0.0472, 0.7503], ["Bi", "2a", 0, 0, 0], ["Cm", "2d", 0.5, 0, 0.5], ["O", "4e", 0.1339, 0.2154, 0.4442], ["O", "4e", 0.2346, 0.6942, 0.449], ["O", "4e", 0.338, 0.0388, 0.2378]], "relaxed_in": "r²SCAN", "starting_structure": "a guess, made by putting other elements into another crystal's structure, with its cell estimated from like compounds, by learned potentials and a fit to DFT's volumes"}, "ground_state": {"method": "r²SCAN", "program": "dft", "energy_above_hull_meV_per_atom": 0, "magnetic_order": "antiferromagnetic"}, "notes_on_the_results": {"notes": ["Every transition is moved up by 1.32 eV, which makes the least direct gap 2.75 eV, as in HSE06. The band gap in HSE06 is 2.43 eV, and without phonons nothing is absorbed between the two.", "The transition across r²SCAN's least direct gap is weak: its Kane energy 2|p|²/m is 0.04 eV, as a mean over polarisations. That is summed over the 2 transitions within about 0.03 eV of the lowest. The first transition at that point whose mean Kane energy is 1 eV or more lies 0.07 eV higher.", "Some polarisation reaches 1 per μm at 2.78 eV, and at 2.87 eV all of them do, a spread of 0.08 eV. The first polarisation lies at 32° from c and the last at 42° from a, 90° apart.", "Up to 10 eV, the mean ε₂, smoothed by 0.1 eV, has peaks of 5.6 at 3.3 eV, 2.5 at 5.2 eV, 5.1 at 7.6 eV and 4.8 at 9.2 eV.", "The mean index rises by 0.1931 from 656 to 486 nm, for an Abbe number of 6.7, which doesn't count, since the crystal absorbs at or near those wavelengths.", "Sunlight (AM1.5G) offers 7.1 mA/cm² above the band gap of 2.43 eV, of which a film 500 nm thick on a mirror, with no reflection at its front, absorbs 3.1 by direct transitions. With only the radiative loss of a perfect absorber with that gap, a film's efficiency would be 6.1%. With so indirect a gap a real film also absorbs with a phonon's help, as silicon does, and could be far more efficient."]}, "run_times": {"this_property": ["HSE06 single point with band energies (40 atoms, 18 k-points, bands at 7 k-points, spin-polarised): 17 min on 32 vCPUs (Intel Xeon).", "r²SCAN single point with independent-particle optics, 2 runs (40 atoms, 63 k-points, spin-polarised): 63 s (1 k-point for the optics, 140 empty bands) and 82 min (216 empty bands, k·p interpolation between the k-points) on 16 vCPUs.", "Together these used 31 vCPU-hours."]}}